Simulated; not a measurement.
{"formula": "La2MnScS5", "space_group": "Cmc2_1", "property": "relaxed structure and formation energy", "method": {"name": "r²SCAN", "program": "dft", "known_error": "On magnetic metals in our tests, it missed measured formation enthalpies by 0.08 eV per atom and volumes by 2% on average. Its competing phases and elements may have used any of our builds. Put on one zero, their energies agreed within 0.13 meV per atom in nine of ten, but about one magnetic run in fifty ended in another state."}, "notes": ["A learned potential took the relaxation's first steps, and DFT finished it. No distortion of lower symmetry was looked for, except any that an order of spins or orbitals brings, so the crystal may be unstable against one.", "The hull is built from a list of measured and predicted phases of these elements, in the same method. Most of those were relaxed by a learned potential and then loosely by DFT, which in a few left the potential's cell as it was.", "In our tests the cohesive energies of 22 transition metals missed by 0.4 eV per atom on average, and a compound carries its elements' errors in proportion.", "The states at the Fermi level are averaged over about 0.1 eV.", "A label such as La1 counts that element's sites, in the structure's order.", "Our list of phases has no other structure of this formula, so none was compared.", "Without a U, r²SCAN can turn an insulating sulfide or selenide with moments into a metal, as r²SCAN did GaV₄S₈ in our tests, though most such metals had no gap in HSE06 either.", "r²SCAN can give a metal moments that are too large, or that the real one lacks, and can choose the wrong order."], "values": {"formation_energy_eV_per_atom": -2.12, "energy_above_hull_meV_per_atom": 33, "cohesive_energy_eV_per_atom": 5.44, "band_gap_eV": 0.0, "states_at_fermi_level_per_eV_per_atom": 0.44, "unenhanced_sommerfeld_coefficient_mJ_per_K2_per_mol_of_atoms": 1.03, "density_g_per_cm3": 4.57, "volume_Å3_per_atom": 21.74, "magnetic_order": "antiferromagnetic", "kind_of_order_is_decided_in_this_method": true, "net_moment_μB_per_formula_unit": 0.0, "dimensions_of_bonding": 3, "is_polar": true, "nearest_neighbours_Å": {"Mn–S": 2.32, "Sc–S": 2.58, "La–S": 2.92}, "neighbours": {"La1 and La2": "8 S at 2.92 to 3.33 Å", "Mn": "5 S (4 at 2.32 to 2.50 and 1 at 3.31 Å) and 2 Sc at 3.29 Å [1 more S at 3.68 Å]", "Sc": "6 S (2 at 2.58, 2 at 2.63 and 2 at 2.67 Å) and 2 Mn at 3.29 Å [ScS₆ octahedron, angles 84 to 96°]", "S1": "2 Mn at 2.33 Å (115° apart), 1 Sc at 2.58 Å and 2 La at 3.16 and 3.33 Å", "S2": "2 Sc at 2.63 Å (96° apart) and 3 La (1 at 2.92 and 2 at 2.94 Å)", "S3": "1 Mn at 2.50 Å, 2 Sc at 2.67 Å and 3 La (1 at 3.06 and 2 at 3.15 Å)", "S4": "1 Sc at 2.58 Å, 4 La (2 at 2.99 and 2 at 3.03 Å) and 1 Mn at 3.31 Å", "S5": "1 Mn at 2.32 Å and 4 La (2 at 2.94 and 2 at 2.98 Å)"}, "shortest_distances_of_other_pairs_Å": {"La–Sc": 3.69, "La–Mn": 3.86, "La–La": 3.93, "Mn–Mn": 3.93, "Sc–Sc": 3.93}, "lowest_mixture_of_other_formulas": [{"formula": "LaScS3", "space_group": "Pnma", "share_of_atoms": 0.556, "formation_energy_eV_per_atom": -2.393, "structure_is_from": "the Materials Project"}, {"formula": "La2S3", "space_group": "Pnma", "share_of_atoms": 0.278, "formation_energy_eV_per_atom": -2.517, "structure_is_from": "the Materials Project"}, {"formula": "MnS", "space_group": "F-43m", "share_of_atoms": 0.111, "formation_energy_eV_per_atom": -1.12, "structure_is_from": "the Materials Project"}, {"formula": "Mn", "share_of_atoms": 0.056}], "energy_above_that_mixture_meV_per_atom": 33}, "structure": {"cell": {"a": 3.927, "b": 16.695, "c": 11.937}, "sites": [["La", "4a", 0, 0.114, 0], ["La", "4a", 0, 0.1338, 0.3771], ["Mn", "4a", 0, 0.4489, 0.2359], ["Sc", "4a", 0, 0.2022, 0.6713], ["S", "4a", 0, 0.0505, 0.6305], ["S", "4a", 0, 0.288, 0.0249], ["S", "4a", 0, 0.3124, 0.3212], ["S", "4a", 0, 0.3561, 0.6845], ["S", "4a", 0, 0.4947, 0.9138]], "relaxed_in": "r²SCAN", "before_relaxation": {"source": "a calculated one from the Alexandria database", "space_group": "Cmc2_1", "cell": {"a": 3.938, "b": 16.691, "c": 11.803}, "sites": [["La", "4a", 0, 0.1146, 0], ["La", "4a", 0, 0.1309, 0.3785], ["Mn", "4a", 0, 0.4429, 0.2384], ["Sc", "4a", 0, 0.1993, 0.6763], ["S", "4a", 0, 0.0495, 0.6297], ["S", "4a", 0, 0.2891, 0.0263], ["S", "4a", 0, 0.3102, 0.3264], ["S", "4a", 0, 0.3552, 0.6863], ["S", "4a", 0, 0.4965, 0.9148]]}}, "notes_on_the_results": {"notes": ["Through its 8 S, La1 shares faces with 3 La, edges with 3 La, 4 Mn and 3 Sc, and corners with 4 La and 3 Sc. Through its 8 S, La2 shares faces with 3 La and 1 Sc, edges with 3 La, 2 Mn and 2 Sc, and corners with 4 La, 3 Mn and 2 Sc. Through its 5 S, Mn shares edges with 6 La and 2 Sc, and corners with 3 La, 2 Mn (Mn–S–Mn 115°) and 1 Sc. Through its 6 S, Sc shares a face with 1 La, edges with 5 La, 2 Mn and 2 Sc, and corners with 5 La and 1 Mn.", "The formation energy is relative to double hcp La, antiferromagnetic δ-Mn (lower in r²SCAN than its usual form), hcp Sc (ferromagnetic in r²SCAN, unlike the real metal; the moments lower that metal by about 40 meV per Sc atom) and orthorhombic S₈.", "The MnS in the mixture lies 45 meV per atom below its usual form, which is in space group Fm-3m (COD 9008675)."]}, "run_times": {"relaxation_and_ground_state": ["The learned potential PET-OMat, first guess at the structure, which DFT may not use (18 atoms): 6 s on 4 vCPUs (AMD EPYC).", "r²SCAN single point (18 atoms, 24 k-points, spin-polarised): 40 s on 4 vCPUs (AMD EPYC).", "r²SCAN single point, 14 runs (spin-polarised): from 17 s (18 atoms, 144 k-points, light settings) to 1.8 min (36 atoms, 90 k-points, light settings) on 16 vCPUs (AMD EPYC), summing to 11 min.", "r²SCAN relaxation, 2 runs (spin-polarised): 49 s (18 atoms, 120 k-points, 6 steps) and 1.7 min (36 atoms, 60 k-points, 5 steps) on 16 vCPUs (AMD EPYC).", "r²SCAN single point with band energies (36 atoms, 140 k-points, bands at 194 k-points, spin-polarised): 6.8 min on 16 vCPUs (AMD EPYC).", "Together these used 5.4 vCPU-hours."]}}